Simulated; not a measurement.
{"material": "amorphous Al₀.₅Si₀.₅O₀.₃₉N₀.₉₁ on Si", "family": "amorphous insulators on silicon, germanium and other cubic channels", "design": {"channel": "Si", "host": "Si", "guest": "Al", "share": 0.5, "nitrogen": 0.7}, "what": "one periodic stack of amorphous Al₀.₅Si₀.₅O₀.₃₉N₀.₉₁ and Si(001), with two interfaces", "formula": "Al34N70O30Si122", "method": "A stack is periodic, with two abrupt interfaces on Si(001), and has no native oxide, interlayer, hydrogen or fixed charge. The insulator has just enough extra anions to take the electrons of the faces' cut bonds. The insulator was melted and quenched between the faces by the learned potential PET-MAD, with every mass set to 25 u, under restraints that keep the channel whole, its back bonds free of anions, the anions apart and the film unpolarised. Then r²SCAN relaxed it for up to about eight steps at one k-point, with the channel's inner planes held, and lined up the two sides by the potentials at their atoms. The insulator's edges are medians over 6 cells of the glass alone, which PET-MAD quenched and r²SCAN relaxed. They are from PBE0 with 1/ε∞ of exact exchange, in one snapshot of PET-MAD's zero-point and 300 K vibrations. The channel's edges are HSE06's at r²SCAN's lattice, with the valence edge raised as spin–orbit coupling raises r²SCAN's. The code is our DFT code, but for the channel's lattice and spin–orbit shift and the glass's ε∞, which are VASP's.", "check_against_measurements": {"summary": "This method failed its check, against internal photoemission from one group on 12 channels and photoemission from seven groups on silicon. Between channels, a change in the insulator's conduction edge over the channel's valence edge was 0.68 eV off (root mean square), where 0.5 was allowed and predicting no change gives 0.70. A change of insulator was 0.69 eV off for electrons, against 0.64, and 0.87 for holes, against 0.92. Without silica, both were about twice as far off as predicting no change. Against internal photoemission, the conduction edges of insulators other than silica lay 0.5 eV too low on silicon, on average, and 0.5 eV too high on germanium. Barriers for holes were 0.7 eV too high on average, and Al₂O₃'s and HfO₂'s on silicon 0.9 to 2.3 eV too high. Nine of the alloy channels weren't compared, SiGe among them. The channel's gap, which the barrier for electrons subtracts, is unchecked, as are the density, the permittivity and the bonds.", "properties": {}}, "caveats": ["The potential feels no long-range field, and it sets where the ions near the interface end up, and so the interface's dipole. Melting eight pairs again in r²SCAN moved their mean barriers by up to 0.7 eV, and the standard errors leave that out.", "A stack has a gap if r²SCAN gives it over 0.3 eV at its one k-point. The others are averaged in, and the mean is unsound if they are the majority.", "By our own rule, a cell is partly crystallised if its cations' strongest Bragg peak is over half a perfect crystal's. Glassy ones have 0.15 to 0.4 of it, and some lie between.", "The hybrid's gaps of these glasses can miss those of real films by about 2 eV either way. Silica's is 9.9 eV against a measured 8.9 (Afanas'ev and Stesmans, 2000)."], "against_photoemission": "This very pair wasn't compared. In the check's AlN on Si, the insulator's conduction edge over the channel's valence edge is 1.70 eV below one group's measured value, and the barrier for holes is 0.53 eV below what follows from that group's gap of the insulator. Nitrogen moves the valence edge, and this design may miss by another amount.", "this_stack": {"electron_barrier_ev": 0.673, "hole_barrier_ev": 3.119, "r2scan_gap_at_one_k_point_ev": 0.552}, "mean_of_all_stacks": {"electron_barrier_ev": 1.437, "hole_barrier_ev": 2.355, "percent_with_a_gap": 50.0}, "partly_crystallised": false, "strongest_bragg_peak_of_the_cations": 0.185, "mean_atom_of_the_channel_faces": {"bonds_to_insulator_anions": 1.875, "bonds_to_insulator_cations": 0.25, "bonds_along_the_face": 0.0, "share_with_under_four_bonds": 0.188}, "largest_force_left_ev_angstrom": 0.049, "quench_ps": 13.8, "structure_from_learned_potential": {"lattice_angstrom": [[10.88, 0.0, 0.0], [0.0, 10.88, 0.0], [0.0, 0.0, 32.666]], "sites_fractional": [["Si", 0.9995, 0.9908, 0.4056], ["Si", 0.3241, 0.2724, 0.4229], ["Si", 0.0024, 0.4332, 0.4213], ["Si", 0.244, 0.7815, 0.4283], ["Si", 0.4655, 0.9707, 0.4194], ["Si", 0.7667, 0.2549, 0.4181], ["Si", 0.5064, 0.4939, 0.4039], ["Si", 0.7492, 0.6809, 0.4161], ["Si", 0.1506, 0.3545, 0.3777], ["Si", 0.3891, 0.1221, 0.3747], ["Si", 0.133, 0.8652, 0.3721], ["Si", 0.3622, 0.6354, 0.3789], ["Si", 0.636, 0.3624, 0.3699], ["Si", 0.8687, 0.1231, 0.3725], ["Si", 0.6273, 0.8561, 0.3822], ["Si", 0.9021, 0.5959, 0.377], ["Si", 0.006, 0.2486, 0.334], ["Si", 0.2526, 0.0043, 0.3334], ["Si", 0.9984, 0.7433, 0.3336], ["Si", 0.2476, 0.5021, 0.3353], ["Si", 0.5027, 0.246, 0.331], ["Si", 0.7409, 0.9892, 0.3352], ["Si", 0.4971, 0.7491, 0.3354], ["Si", 0.7574, 0.4991, 0.3326], ["Si", 0.125, 0.125, 0.2914], ["Si", 0.375, 0.375, 0.2914], ["Si", 0.125, 0.625, 0.2914], ["Si", 0.375, 0.875, 0.2914], ["Si", 0.625, 0.125, 0.2914], ["Si", 0.875, 0.375, 0.2914], ["Si", 0.625, 0.625, 0.2914], ["Si", 0.875, 0.875, 0.2914], ["Si", 0.0, 0.0, 0.2498], ["Si", 0.25, 0.25, 0.2498], ["Si", 0.0, 0.5, 0.2498], ["Si", 0.25, 0.75, 0.2498], ["Si", 0.5, 0.0, 0.2498], ["Si", 0.75, 0.25, 0.2498], ["Si", 0.5, 0.5, 0.2498], ["Si", 0.75, 0.75, 0.2498], ["Si", 0.125, 0.375, 0.2082], ["Si", 0.375, 0.125, 0.2082], ["Si", 0.125, 0.875, 0.2082], ["Si", 0.375, 0.625, 0.2082], ["Si", 0.625, 0.375, 0.2082], ["Si", 0.875, 0.125, 0.2082], ["Si", 0.625, 0.875, 0.2082], ["Si", 0.875, 0.625, 0.2082], ["Si", 0.0, 0.25, 0.1665], ["Si", 0.25, 0.0, 0.1665], ["Si", 0.0, 0.75, 0.1665], ["Si", 0.25, 0.5, 0.1665], ["Si", 0.5, 0.25, 0.1665], ["Si", 0.75, 0.0, 0.1665], ["Si", 0.5, 0.75, 0.1665], ["Si", 0.75, 0.5, 0.1665], ["Si", 0.125, 0.125, 0.1249], ["Si", 0.375, 0.375, 0.1249], ["Si", 0.125, 0.625, 0.1249], ["Si", 0.375, 0.875, 0.1249], ["Si", 0.625, 0.125, 0.1249], ["Si", 0.875, 0.375, 0.1249], ["Si", 0.625, 0.625, 0.1249], ["Si", 0.875, 0.875, 0.1249], ["Si", 0.999, 0.0056, 0.0789], ["Si", 0.2529, 0.2445, 0.0809], ["Si", 0.9932, 0.5001, 0.0819], ["Si", 0.2476, 0.7544, 0.0869], ["Si", 0.5027, 0.0014, 0.0823], ["Si", 0.7447, 0.26, 0.0794], ["Si", 0.4935, 0.5028, 0.0829], ["Si", 0.7465, 0.7592, 0.0831], ["Si", 0.1277, 0.3755, 0.0402], ["Si", 0.3804, 0.118, 0.038], ["Si", 0.1369, 0.873, 0.042], ["Si", 0.3731, 0.6416, 0.0447], ["Si", 0.6075, 0.3844, 0.0366], ["Si", 0.872, 0.1391, 0.0341], ["Si", 0.6327, 0.8891, 0.0381], ["Si", 0.8621, 0.6308, 0.0417], ["Si", 0.9959, 0.2761, 0.9928], ["Si", 0.286, 0.9622, 0.9959], ["Si", 0.0237, 0.7262, 0.0048], ["Si", 0.2352, 0.5289, 0.0046], ["Si", 0.509, 0.2312, 0.9909], ["Si", 0.7313, 0.0371, 0.989], ["Si", 0.4996, 0.7624, 0.9996], ["Si", 0.698, 0.5506, 0.9983], ["N", 0.621, 0.1161, 0.6661], ["O", 0.5773, 0.6543, 0.6256], ["N", 0.0677, 0.4405, 0.471], ["Al", 0.911, 0.1203, 0.6048], ["O", 0.792, 0.8724, 0.5973], ["N", 0.1837, 0.692, 0.8989], ["N", 0.0447, 0.9263, 0.8887], ["N", 0.5875, 0.6741, 0.7171], ["Si", 0.0911, 0.3024, 0.9036], ["Al", 0.442, 0.4245, 0.4913], ["N", 0.5815, 0.5248, 0.5078], ["Si", 0.9759, 0.2997, 0.8154], ["Si", 0.7195, 0.1819, 0.8377], ["N", 0.2148, 0.3981, 0.9087], ["N", 0.0469, 0.1511, 0.8089], ["Al", 0.184, 0.3232, 0.4948], ["O", 0.2674, 0.5482, 0.8424], ["O", 0.5506, 0.4722, 0.6787], ["Si", 0.1692, 0.833, 0.8729], ["Si", 0.2208, 0.5522, 0.7015], ["O", 0.8123, 0.9809, 0.9518], ["Al", 0.3311, 0.0441, 0.4839], ["N", 0.6512, 0.2622, 0.8775], ["N", 0.6835, 0.8738, 0.6727], ["Si", 0.2931, 0.829, 0.6975], ["N", 0.5073, 0.3231, 0.6186], ["Al", 0.5229, 0.8854, 0.5019], ["Si", 0.0471, 0.0987, 0.5435], ["Si", 0.8201, 0.883, 0.6451], ["Si", 0.2997, 0.3508, 0.7334], ["O", 0.7743, 0.5866, 0.6784], ["Al", 0.7922, 0.153, 0.6768], ["N", 0.6211, 0.1332, 0.9695], ["Al", 0.5881, 0.4205, 0.8708], ["O", 0.3393, 0.4718, 0.9744], ["Si", 0.0756, 0.5101, 0.7596], ["N", 0.2789, 0.2072, 0.4685], ["N", 0.7826, 0.2437, 0.6223], ["O", 0.9966, 0.9686, 0.4535], ["O", 0.4732, 0.6537, 0.8109], ["O", 0.492, 0.0371, 0.8931], ["N", 0.5028, 0.0342, 0.4657], ["N", 0.424, 0.394, 0.4361], ["Si", 0.6189, 0.2112, 0.6243], ["N", 0.6239, 0.581, 0.4253], ["Al", 0.613, 0.1284, 0.4941], ["Si", 0.8268, 0.3336, 0.7592], ["Al", 0.1288, 0.5076, 0.8709], ["O", 0.4855, 0.3941, 0.8218], ["N", 0.8852, 0.3389, 0.4373], ["N", 0.1932, 0.9973, 0.7782], ["N", 0.2958, 0.7934, 0.5965], ["N", 0.5972, 0.6572, 0.9729], ["O", 0.6619, 0.4583, 0.5773], ["N", 0.4218, 0.9078, 0.8117], ["Al", 0.7239, 0.5984, 0.7405], ["O", 0.5282, 0.7376, 0.5537], ["N", 0.9845, 0.775, 0.957], ["Al", 0.8068, 0.9332, 0.5479], ["N", 0.1225, 0.4282, 0.572], ["O", 0.7737, 0.6634, 0.5518], ["O", 0.8191, 0.2377, 0.7207], ["Si", 0.2455, 0.6667, 0.6204], ["Al", 0.2654, 0.9126, 0.5599], ["Al", 0.3753, 0.5234, 0.804], ["Si", 0.2781, 0.4545, 0.5642], ["N", 0.8167, 0.7935, 0.8854], ["N", 0.7051, 0.5451, 0.8876], ["N", 0.274, 0.681, 0.674], ["O", 0.2911, 0.7932, 0.7467], ["Si", 0.6261, 0.6066, 0.6705], ["Al", 0.4661, 0.7729, 0.6009], ["N", 0.8126, 0.0516, 0.852], ["N", 0.8976, 0.0684, 0.551], ["N", 0.4452, 0.2711, 0.943], ["Al", 0.9263, 0.6549, 0.6933], ["O", 0.774, 0.4714, 0.9651], ["N", 0.783, 0.6735, 0.4708], ["N", 0.0981, 0.1523, 0.8943], ["N", 0.0315, 0.3692, 0.8578], ["Al", 0.3457, 0.6256, 0.8847], ["Al", 0.8719, 0.4452, 0.9259], ["N", 0.0775, 0.147, 0.5936], ["N", 0.0638, 0.5612, 0.7093], ["O", 0.9057, 0.4968, 0.6031], ["N", 0.4013, 0.8643, 0.9716], ["Si", 0.5596, 0.9716, 0.6576], ["O", 0.0537, 0.2272, 0.5122], ["Si", 0.9248, 0.7037, 0.7943], ["Al", 0.9027, 0.8775, 0.9249], ["Al", 0.8229, 0.8736, 0.7506], ["Si", 0.66, 0.4008, 0.5284], ["Si", 0.5861, 0.8274, 0.7114], ["N", 0.5198, 0.9269, 0.6108], ["N", 0.5349, 0.2977, 0.5211], ["Si", 0.2784, 0.8736, 0.7891], ["N", 0.4466, 0.3135, 0.749], ["O", 0.539, 0.7549, 0.4733], ["N", 0.5897, 0.1453, 0.805], ["Al", 0.6277, 0.6182, 0.5669], ["O", 0.9178, 0.8296, 0.5178], ["N", 0.3275, 0.9094, 0.4414], ["N", 0.9795, 0.3897, 0.7705], ["Al", 0.4213, 0.8971, 0.9168], ["N", 0.5626, 0.1447, 0.5802], ["Al", 0.3808, 0.0398, 0.8517], ["Si", 0.3601, 0.3988, 0.9312], ["N", 0.1168, 0.6069, 0.981], ["N", 0.472, 0.7516, 0.8871], ["Al", 0.5765, 0.9778, 0.7944], ["Si", 0.4685, 0.2657, 0.5709], ["N", 0.9792, 0.3218, 0.9433], ["Si", 0.8662, 0.6869, 0.5155], ["N", 0.19, 0.0356, 0.9646], ["N", 0.3391, 0.1751, 0.8181], ["Al", 0.5648, 0.1722, 0.9167], ["N", 0.9644, 0.5752, 0.9021], ["Si", 0.2054, 0.1482, 0.7906], ["Si", 0.159, 0.0268, 0.916], ["N", 0.2464, 0.4935, 0.7567], ["Al", 0.0217, 0.9942, 0.7794], ["O", 0.0011, 0.6094, 0.5315], ["Al", 0.1652, 0.2786, 0.5919], ["Si", 0.011, 0.9286, 0.6853], ["Si", 0.511, 0.7815, 0.8356], ["Si", 0.8285, 0.6392, 0.8763], ["N", 0.4031, 0.9746, 0.5359], ["N", 0.2914, 0.4149, 0.6845], ["N", 0.6496, 0.9734, 0.5284], ["N", 0.1498, 0.7356, 0.4694], ["N", 0.8198, 0.2702, 0.8082], ["Al", 0.4146, 0.4366, 0.6445], ["O", 0.2008, 0.7991, 0.8249], ["N", 0.3144, 0.2953, 0.5673], ["O", 0.0995, 0.645, 0.6087], ["Al", 0.0617, 0.8728, 0.4915], ["N", 0.1469, 0.9814, 0.5258], ["O", 0.0545, 0.6274, 0.7911], ["N", 0.2762, 0.9472, 0.887], ["Al", 0.5762, 0.6224, 0.918], ["O", 0.6528, 0.9106, 0.7494], ["N", 0.4502, 0.8921, 0.6917], ["N", 0.2853, 0.4809, 0.5118], ["N", 0.8532, 0.701, 0.7466], ["N", 0.809, 0.3565, 0.5298], ["Al", 0.9861, 0.0739, 0.8612], ["N", 0.3357, 0.5394, 0.6047], ["N", 0.9498, 0.9657, 0.7311], ["O", 0.7114, 0.189, 0.4583], ["Al", 0.1418, 0.58, 0.4925], ["Al", 0.5764, 0.3864, 0.7249], ["O", 0.1669, 0.9121, 0.6851], ["N", 0.646, 0.8593, 0.8275], ["Si", 0.789, 0.8927, 0.8456], ["Si", 0.0653, 0.6609, 0.9344], ["N", 0.4552, 0.5004, 0.9024], ["O", 0.2106, 0.2411, 0.7501], ["N", 0.9042, 0.8637, 0.8046], ["Al", 0.8072, 0.3811, 0.5879], ["N", 0.9395, 0.7988, 0.6654], ["Si", 0.0255, 0.5457, 0.581], ["Si", 0.5367, 0.0008, 0.5664], ["N", 0.7112, 0.4375, 0.7503], ["Si", 0.4686, 0.2514, 0.7996], ["Al", 0.9298, 0.332, 0.4925], ["O", 0.8459, 0.6233, 0.8264], ["Si", 0.6247, 0.6349, 0.4745], ["N", 0.901, 0.028, 0.654]]}, "structure_after_r2scan": {"lattice_angstrom": [[10.88, 0.0, 0.0], [0.0, 10.88, 0.0], [0.0, 0.0, 32.666]], "sites_fractional": [["Si", 0.9963, 0.9955, 0.4056], ["Si", 0.3222, 0.2765, 0.4237], ["Si", 0.9966, 0.4383, 0.4214], ["Si", 0.2398, 0.7867, 0.4288], ["Si", 0.4672, 0.9656, 0.4193], ["Si", 0.7668, 0.2554, 0.4179], ["Si", 0.502, 0.4968, 0.4044], ["Si", 0.7474, 0.6839, 0.4137], ["Si", 0.1495, 0.3581, 0.3793], ["Si", 0.3906, 0.1223, 0.3763], ["Si", 0.1298, 0.8679, 0.3726], ["Si", 0.3602, 0.6381, 0.3795], ["Si", 0.6307, 0.3625, 0.3714], ["Si", 0.8672, 0.1263, 0.3718], ["Si", 0.6271, 0.8562, 0.3815], ["Si", 0.9013, 0.5971, 0.3763], ["Si", 0.0081, 0.2508, 0.334], ["Si", 0.2532, 0.006, 0.3337], ["Si", 0.9982, 0.7442, 0.3331], ["Si", 0.2479, 0.5032, 0.3354], ["Si", 0.5019, 0.2451, 0.3311], ["Si", 0.7407, 0.9896, 0.3346], ["Si", 0.4961, 0.7484, 0.3349], ["Si", 0.755, 0.4964, 0.3329], ["Si", 0.125, 0.125, 0.2914], ["Si", 0.375, 0.375, 0.2914], ["Si", 0.125, 0.625, 0.2914], ["Si", 0.375, 0.875, 0.2914], ["Si", 0.625, 0.125, 0.2914], ["Si", 0.875, 0.375, 0.2914], ["Si", 0.625, 0.625, 0.2914], ["Si", 0.875, 0.875, 0.2914], ["Si", 0.0, 0.0, 0.2498], ["Si", 0.25, 0.25, 0.2498], ["Si", 0.0, 0.5, 0.2498], ["Si", 0.25, 0.75, 0.2498], ["Si", 0.5, 0.0, 0.2498], ["Si", 0.75, 0.25, 0.2498], ["Si", 0.5, 0.5, 0.2498], ["Si", 0.75, 0.75, 0.2498], ["Si", 0.125, 0.375, 0.2082], ["Si", 0.375, 0.125, 0.2082], ["Si", 0.125, 0.875, 0.2082], ["Si", 0.375, 0.625, 0.2082], ["Si", 0.625, 0.375, 0.2082], ["Si", 0.875, 0.125, 0.2082], ["Si", 0.625, 0.875, 0.2082], ["Si", 0.875, 0.625, 0.2082], ["Si", 0.0, 0.25, 0.1665], ["Si", 0.25, 0.0, 0.1665], ["Si", 0.0, 0.75, 0.1665], ["Si", 0.25, 0.5, 0.1665], ["Si", 0.5, 0.25, 0.1665], ["Si", 0.75, 0.0, 0.1665], ["Si", 0.5, 0.75, 0.1665], ["Si", 0.75, 0.5, 0.1665], ["Si", 0.125, 0.125, 0.1249], ["Si", 0.375, 0.375, 0.1249], ["Si", 0.125, 0.625, 0.1249], ["Si", 0.375, 0.875, 0.1249], ["Si", 0.625, 0.125, 0.1249], ["Si", 0.875, 0.375, 0.1249], ["Si", 0.625, 0.625, 0.1249], ["Si", 0.875, 0.875, 0.1249], ["Si", 0.9971, 0.0063, 0.0801], ["Si", 0.2515, 0.2457, 0.082], ["Si", 0.9896, 0.5019, 0.0821], ["Si", 0.2448, 0.7566, 0.0874], ["Si", 0.5005, 0.0035, 0.0827], ["Si", 0.7426, 0.263, 0.0799], ["Si", 0.4909, 0.5048, 0.0835], ["Si", 0.7443, 0.7607, 0.0832], ["Si", 0.1267, 0.3772, 0.0419], ["Si", 0.376, 0.1203, 0.0387], ["Si", 0.1318, 0.8743, 0.0429], ["Si", 0.369, 0.6432, 0.0456], ["Si", 0.6033, 0.386, 0.0371], ["Si", 0.8683, 0.1373, 0.0354], ["Si", 0.6292, 0.8907, 0.0384], ["Si", 0.8571, 0.6308, 0.0415], ["Si", 0.9988, 0.2699, 0.9961], ["Si", 0.2791, 0.9656, 0.9982], ["Si", 0.0176, 0.729, 0.0068], ["Si", 0.2295, 0.5314, 0.0063], ["Si", 0.5037, 0.234, 0.993], ["Si", 0.7254, 0.0398, 0.9906], ["Si", 0.4935, 0.765, 0.0015], ["Si", 0.691, 0.5511, 0.9987], ["N", 0.6089, 0.1274, 0.6663], ["O", 0.5598, 0.6705, 0.6281], ["N", 0.0591, 0.447, 0.4719], ["Al", 0.8946, 0.1301, 0.6057], ["O", 0.7827, 0.879, 0.6002], ["N", 0.1731, 0.6947, 0.8997], ["N", 0.0349, 0.9293, 0.8901], ["N", 0.5752, 0.6854, 0.7186], ["Si", 0.0861, 0.3036, 0.9052], ["Al", 0.4295, 0.442, 0.4928], ["N", 0.5778, 0.5424, 0.5085], ["Si", 0.9647, 0.3062, 0.8172], ["Si", 0.7076, 0.1878, 0.8391], ["N", 0.2086, 0.3999, 0.9098], ["N", 0.0357, 0.1577, 0.8108], ["Al", 0.1728, 0.326, 0.4934], ["O", 0.2557, 0.5503, 0.8437], ["O", 0.5369, 0.4828, 0.6802], ["Si", 0.1592, 0.8364, 0.8743], ["Si", 0.2082, 0.56, 0.7023], ["O", 0.804, 0.9849, 0.9524], ["Al", 0.3412, 0.053, 0.4822], ["N", 0.6387, 0.2672, 0.8786], ["N", 0.6699, 0.8865, 0.6743], ["Si", 0.2811, 0.8383, 0.6985], ["N", 0.4955, 0.3322, 0.6204], ["Al", 0.5104, 0.8737, 0.507], ["Si", 0.0316, 0.1042, 0.5452], ["Si", 0.8077, 0.8937, 0.6476], ["Si", 0.288, 0.3583, 0.7347], ["O", 0.759, 0.5961, 0.6803], ["Al", 0.7778, 0.1652, 0.6777], ["N", 0.615, 0.1367, 0.9713], ["Al", 0.5777, 0.4267, 0.8724], ["O", 0.3321, 0.4774, 0.9752], ["Si", 0.0637, 0.5177, 0.7606], ["N", 0.2751, 0.2112, 0.47], ["N", 0.7708, 0.2557, 0.6234], ["O", 0.9947, 0.9774, 0.4539], ["O", 0.459, 0.6603, 0.8124], ["O", 0.4814, 0.042, 0.895], ["N", 0.5077, 0.0296, 0.4655], ["N", 0.4186, 0.4017, 0.4381], ["Si", 0.6078, 0.2224, 0.6242], ["N", 0.6238, 0.583, 0.4244], ["Al", 0.6397, 0.0899, 0.4896], ["Si", 0.813, 0.3427, 0.7613], ["Al", 0.1196, 0.5102, 0.873], ["O", 0.4729, 0.3994, 0.8231], ["N", 0.878, 0.347, 0.4378], ["N", 0.1816, 0.0037, 0.781], ["N", 0.2878, 0.8061, 0.599], ["N", 0.589, 0.6583, 0.9742], ["O", 0.6515, 0.4774, 0.5786], ["N", 0.4107, 0.9136, 0.8134], ["Al", 0.7118, 0.6071, 0.7406], ["O", 0.5117, 0.7521, 0.5532], ["N", 0.9783, 0.7799, 0.9589], ["Al", 0.8015, 0.931, 0.5502], ["N", 0.108, 0.4386, 0.5741], ["O", 0.7604, 0.6874, 0.5499], ["O", 0.803, 0.2472, 0.7224], ["Si", 0.2346, 0.6776, 0.621], ["Al", 0.2547, 0.923, 0.561], ["Al", 0.3633, 0.529, 0.8053], ["Si", 0.2635, 0.4621, 0.5656], ["N", 0.8083, 0.7973, 0.8869], ["N", 0.6854, 0.5583, 0.8861], ["N", 0.2597, 0.6903, 0.6753], ["O", 0.2795, 0.802, 0.7478], ["Si", 0.6098, 0.6179, 0.6716], ["Al", 0.4573, 0.7855, 0.6024], ["N", 0.8018, 0.0569, 0.8533], ["N", 0.8809, 0.0746, 0.5522], ["N", 0.4391, 0.2759, 0.9453], ["Al", 0.9137, 0.6619, 0.6941], ["O", 0.7617, 0.4715, 0.9637], ["N", 0.7821, 0.6799, 0.4689], ["N", 0.0899, 0.1541, 0.8954], ["N", 0.0234, 0.3718, 0.8599], ["Al", 0.3349, 0.6284, 0.8857], ["Al", 0.8802, 0.4471, 0.9321], ["N", 0.0601, 0.155, 0.5954], ["N", 0.0512, 0.5679, 0.7103], ["O", 0.8925, 0.5135, 0.6045], ["N", 0.3941, 0.8672, 0.9736], ["Si", 0.5478, 0.9832, 0.6581], ["O", 0.042, 0.2343, 0.5137], ["Si", 0.9134, 0.71, 0.7956], ["Al", 0.8939, 0.8798, 0.9267], ["Al", 0.8131, 0.8805, 0.7519], ["Si", 0.6454, 0.4122, 0.5302], ["Si", 0.5733, 0.838, 0.7125], ["N", 0.5097, 0.9412, 0.611], ["N", 0.5114, 0.3296, 0.5261], ["Si", 0.2679, 0.8802, 0.7905], ["N", 0.4346, 0.3194, 0.7504], ["O", 0.5381, 0.7602, 0.4725], ["N", 0.5785, 0.1505, 0.8062], ["Al", 0.6153, 0.6304, 0.5612], ["O", 0.9111, 0.8384, 0.5176], ["N", 0.3282, 0.9116, 0.4426], ["N", 0.9667, 0.3982, 0.7728], ["Al", 0.4117, 0.902, 0.919], ["N", 0.5539, 0.1586, 0.5792], ["Al", 0.3704, 0.0448, 0.8537], ["Si", 0.3533, 0.4022, 0.9327], ["N", 0.1112, 0.6113, 0.9827], ["N", 0.4586, 0.7567, 0.8887], ["Al", 0.5657, 0.9829, 0.7962], ["Si", 0.4551, 0.2798, 0.572], ["N", 0.9809, 0.3217, 0.9469], ["Si", 0.8586, 0.6969, 0.514], ["N", 0.1852, 0.0404, 0.9658], ["N", 0.3282, 0.18, 0.82], ["Al", 0.5568, 0.1767, 0.9188], ["N", 0.9541, 0.5779, 0.9045], ["Si", 0.194, 0.155, 0.7927], ["Si", 0.1497, 0.0292, 0.9178], ["N", 0.2337, 0.5003, 0.7582], ["Al", 0.0107, 0.0013, 0.7817], ["O", 0.9886, 0.6179, 0.5323], ["Al", 0.147, 0.2862, 0.5915], ["Si", 0.9985, 0.9397, 0.6872], ["Si", 0.4992, 0.7865, 0.8376], ["Si", 0.8155, 0.6421, 0.8781], ["N", 0.3942, 0.9829, 0.5361], ["N", 0.2803, 0.4233, 0.6861], ["N", 0.6433, 0.9686, 0.5306], ["N", 0.1457, 0.7435, 0.4712], ["N", 0.8085, 0.2769, 0.8099], ["Al", 0.4004, 0.4453, 0.6451], ["O", 0.1917, 0.804, 0.8263], ["N", 0.2996, 0.3044, 0.5712], ["O", 0.0886, 0.6588, 0.6084], ["Al", 0.0571, 0.8812, 0.4921], ["N", 0.1299, 0.9862, 0.5299], ["O", 0.0442, 0.637, 0.7912], ["N", 0.2664, 0.9493, 0.8888], ["Al", 0.5639, 0.6278, 0.9191], ["O", 0.6423, 0.917, 0.7513], ["N", 0.4375, 0.9033, 0.6927], ["N", 0.2731, 0.491, 0.5136], ["N", 0.8421, 0.7081, 0.748], ["N", 0.7954, 0.3681, 0.5312], ["Al", 0.9755, 0.078, 0.863], ["N", 0.3212, 0.5486, 0.606], ["N", 0.9399, 0.9739, 0.7335], ["O", 0.7249, 0.1826, 0.4597], ["Al", 0.1341, 0.5868, 0.4926], ["Al", 0.5639, 0.3942, 0.7259], ["O", 0.1548, 0.9231, 0.687], ["N", 0.6341, 0.8645, 0.8299], ["Si", 0.7781, 0.8967, 0.8475], ["Si", 0.0574, 0.6653, 0.9363], ["N", 0.4443, 0.5049, 0.9035], ["O", 0.1994, 0.2484, 0.7522], ["N", 0.8933, 0.8693, 0.8063], ["Al", 0.795, 0.3964, 0.589], ["N", 0.9257, 0.8098, 0.6687], ["Si", 0.0132, 0.5577, 0.5815], ["Si", 0.5278, 0.0142, 0.5662], ["N", 0.6978, 0.447, 0.7523], ["Si", 0.4573, 0.2567, 0.801], ["Al", 0.9167, 0.3407, 0.4932], ["O", 0.8402, 0.6282, 0.8283], ["Si", 0.625, 0.6415, 0.4723], ["N", 0.8871, 0.039, 0.6562]]}, "definitions": "The barrier for holes is the channel's valence edge less the insulator's, and that for electrons is the insulator's conduction edge less the channel's. By our own rule, the glass's valence edge passes over one filled level for every 20 anions, which in oxides usually puts it 0.2 to 0.7 eV under the highest, and with nitrogen can put it further. Its conduction edge passes over up to as many empty levels that are spread over fewer than ten atoms.", "run_times": ["r²SCAN and HSE06 on the channel's crystal in our DFT code (8 atoms): 26 s on 16 vCPUs (Intel Xeon).", "melt, quench and vibrations of the glass with PET-MAD, 6 runs (133 atoms): 2,702 to 4,675 s each on 4 vCPUs (AMD EPYC).", "r²SCAN relaxation of the glass in our DFT code, 6 runs (133 atoms): 99 to 335 s each on 16 vCPUs (AMD EPYC, Intel Xeon).", "levels of the glass in our DFT code, once with HSE06 and twice with dielectric-dependent PBE0, 6 runs (133 atoms): 157 to 650 s each on 16 vCPUs (AMD EPYC, Intel Xeon).", "melt and quench of the insulator on the channel with PET-MAD, 10 runs (256 atoms): 1,063 to 1,541 s each on 16 vCPUs (AMD EPYC, Intel Xeon).", "r²SCAN relaxation of the stack in our DFT code, 10 runs (256 atoms): 133 to 268 s each on 16 vCPUs (Intel Xeon)."]}